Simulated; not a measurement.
{"formula": "Ca4RhSn8", "space_group": "Pmm2", "property": "optical response and colour of a metal", "method": {"name": "r²SCAN", "program": "dft", "known_error": "In our tests on 21 metals, its reflectance near 633 nm missed the measured one by 4 percentage points in the median, but by 19 to 28 in copper, TiN and AuAl₂, and in an earlier test by 38 in VN."}, "notes": ["The spectrum is that of independent particles, without local fields or spin–orbit coupling. The free electrons' damping isn't calculated, but taken as 0.1 eV. The transitions between bands are smeared by 0.1 eV, and their lifetimes, which would smooth peaks and dips, are left out.", "A reflectance is a flat surface's at normal incidence, and the colour is that of its mirror reflection in daylight. They and ε are means over polarisations. The film is free-standing and has that mean ε, and the sunlight is AM1.5G. The sphere is far smaller than the wavelength, and a value for a range is a mean over photon energy.", "The lowest plasmon is taken as the first energy at which ε₁ rises through zero with an ε₂ under 2, or under 5 if that zero is sharp. The strongest peak of energy loss can lie far higher. Over 8 eV ε₁ often grazes zero, so the plasmon can be many eV wide, and another zero could have counted. Its energy hasn't been tested against measurement."], "values": {"unscreened_plasma_energy_of_free_electrons_eV": 3.72, "least_unscreened_plasma_energy_over_polarisations_eV": 2.12, "polarisation_of_plasmon_and_onset": "along a", "lowest_plasmon_eV": 12.84, "interband_onset_eV": null, "reflectance_percent": {"450 nm": 52, "550 nm": 62, "633 nm": 68, "650 nm": 69}, "permittivity_at_633_nm": {"ε1": -13, "ε2": 14}, "interband_ε2": {"0.5 eV": 111, "0.75 eV": 72, "1 eV": 50, "1.25 eV": 41, "1.5 eV": 26, "2 eV": 13, "3 eV": 9.5, "5 eV": 5.4}, "plasmonic_quality_−ε1/ε2_at_633_nm": 0.9, "colour_CIELAB": {"L*": 83, "a*": 0, "b*": 9, "C*": 9}, "sunlight_absorbed_by_an_opaque_piece_percent": 32, "daylight_through_a_10_nm_film_percent": 32, "width_of_hyperbolic_range_eV": 0.0, "absorption_of_a_small_sphere_in_water_um2_per_um3": {"400 to 700 nm": 22, "700 to 1350 nm": 3.7}, "mean_interband_ε2_from_800_to_2500_nm": 55}, "structure": {"cell": {"a": 4.524, "b": 4.676, "c": 16.388}, "sites": [["Ca", "1a", 0, 0, 0], ["Ca", "1b", 0, 0.5, 0.4814], ["Ca", "1c", 0.5, 0, 0.1755], ["Ca", "1d", 0.5, 0.5, 0.6938], ["Rh", "1a", 0, 0, 0.7893], ["Sn", "1a", 0, 0, 0.333], ["Sn", "1a", 0, 0, 0.6319], ["Sn", "1b", 0, 0.5, 0.1537], ["Sn", "1b", 0, 0.5, 0.8621], ["Sn", "1c", 0.5, 0, 0.5188], ["Sn", "1c", 0.5, 0, 0.8611], ["Sn", "1d", 0.5, 0.5, 0.0166], ["Sn", "1d", 0.5, 0.5, 0.3167]], "relaxed_in": "r²SCAN", "starting_structure": "a calculated one from the Alexandria database"}, "ground_state": {"method": "r²SCAN", "program": "dft", "energy_above_hull_meV_per_atom": 104, "magnetic_order": "none"}, "notes_on_the_results": {"notes": ["The free electrons' plasma energy is 3.72 eV (4.6 along a, 4.0 along b and 2.1 along c). The plasmon is given for light polarised along a, where the crystal conducts best. With the transitions between bands, the lowest plasmon lies at 12.84 eV, where that polarisation's ε₁ rises through zero and ε₂, with the free electrons' part, is 0.34.", "For light polarised along a, the ε₂ of the transitions between bands is already over 1 at 0.3 eV, the lowest energy that is looked at, so no onset is given. A clear window, in which it stays under 1 just above the plasmon, is looked for only where the plasmon lies under 5 eV.", "At 633 nm, by axis, ε is −11 + 14i along a, −7.0 + 12i along b and −20 + 18i along c. Depending on the polarisation, it reflects 68% along a, 60% along b and 77% along c, a contrast of 17 points.", "The absorption of a small sphere of it in water has no strong, clear peak between 0.5 and 5 eV, but rises to 99 μm² per μm³ by 5 eV. The sphere's plasmon needs ε₁ near −3.5 and a small ε₂.", "From 2.81 eV to 3.30 eV, ε₁ is negative for one polarisation and positive for another, and that is the widest of several such stretches. But to count as hyperbolic it has to be larger in size than ε₂ in both, and no such range is 0.05 eV wide. Within that stretch it comes nearest at 3.08 eV, where ε is −4.1 + 10i along a, 1.3 + 10i along b and −4.5 + 8.9i along c."]}, "run_times": {"this_property": ["r²SCAN single point with independent-particle optics (13 atoms, 168 k-points, 84-point k-mesh for the optics, 208 bands, k·p interpolation between the k-points): 4.7 min on 4 vCPUs (AMD EPYC)."]}}